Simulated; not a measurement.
{"formula": "Rb2MnCl5", "space_group": "I4mm", "property": "band gap", "method": {"name": "HSE06, without phonons or spin–orbit coupling", "program": "dft", "known_error": "In our tests on 44 magnetic insulators of 3d metals, HSE06 missed the measured gap, mostly an edge of absorption, by 0.7 eV on average, and was usually too wide."}, "notes": ["The least direct gap is taken within one spin.", "HSE06's band edges were sought on its k-mesh, at points where the ground state's bands lie at or near their edges, and where its own levels pointed to a narrower gap. So a place that symmetry doesn't fix is usually taken from those bands, and is only rough.", "Coordinates of k are in the reciprocal axes of the conventional cell.", "The remaining notes are on the crystal's structure and ground state.", "r²SCAN+U+rVV10 can choose the wrong magnetic order, or give one to a crystal that really has none."], "structure": {"cell": {"a": 7.118, "c": 9.364}, "sites": [["Rb", "4b", 0, 0.5, 0], ["Mn", "2a", 0, 0, 0.2184], ["Cl", "2a", 0, 0, 0.9679], ["Cl", "8c", 0.226, 0.226, 0.2554]], "relaxed_in": "r²SCAN+U+rVV10 (U = 1.7 eV on Mn)", "starting_structure": "a calculated one from the Alexandria database"}, "values": {"band_gap_eV": 1.88, "gap_type": "indirect", "valence_top_at": "Γ", "conduction_bottom_at": "zone-boundary point k = (0.5, 0.5, 0.5)", "least_direct_gap_eV": 2.21, "least_direct_gap_at": "near k = (0.13, 0.13, 0)", "sizes_of_the_largest_moments_within_atomic_spheres_μB": {"Mn": 3.69}}, "ground_state": {"method": "r²SCAN+U+rVV10", "program": "dft", "energy_above_hull_meV_per_atom": 34, "band_gap_eV": 0.86, "magnetic_order": "ferromagnetic"}, "notes_on_the_results": {"notes": ["Both edges belong to the majority spin."]}, "run_times": {"this_property": ["HSE06 single point with band energies (8 atoms, 3×3×3 k-mesh, bands at 5 k-points, spin-polarised): 57 s on 16 vCPUs (Intel Xeon)."]}}